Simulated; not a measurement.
{"formula": "ZnFeSi4O10", "space_group": "P4/ncc", "property": "electric field gradients and quadrupole couplings", "method": {"name": "r²SCAN+U (U = 2.5 eV on Fe)", "program": "dft", "known_error": "In our tests on 74 crystals, none a known magnet or with a U, 83 quadrupole couplings lay typically 10% from the measured ones, but small ones can be far off, and in four salts with nearly degenerate d orbitals Fe's Mössbauer splittings were mostly 1.6 to 3 times too large."}, "notes": ["The gradients are for atoms at rest. Vzz is the tensor's principal value of largest size. A coupling is the size of eQVzz/h, for the isotope's tabulated quadrupole moment Q (Stone, IAEA, INDC(NDS)-0833, 2021). A site's number counts its element's sites in the structure's order.", "The gradients are those of the magnetic state, whose order, uneven filling of the orbitals or slight distortion can give a site a gradient or an asymmetry that the structure's symmetry forbids. Where it makes a site's atoms differ, the largest is given. An NQR line leaves out the hyperfine field of that order, which would split it.", "The remaining notes are on the crystal's structure and ground state.", "In our tests on oxides, the gap in r²SCAN with a U missed measured ones by 0.5 eV on average, and was about as often too wide as too narrow.", "r²SCAN+U can choose the wrong magnetic order, or give one to a crystal that really has none."], "caution": "The crystal's structure or ground state is in some doubt; see the notes after the results.", "values": {"sites": {"Zn": {"Vzz_1e21_V_per_m2": 1.62, "asymmetry": 0.0, "Vzz_axis": "along c", "isotope": "67Zn", "quadrupole_coupling_size_MHz": 4.78, "highest_NQR_line_MHz": 1.43}, "Fe": {"Vzz_1e21_V_per_m2": -2.79, "asymmetry": 0.0}, "Si": {"Vzz_1e21_V_per_m2": -2.44, "asymmetry": 0.29}, "O1": {"Vzz_1e21_V_per_m2": 9.71, "asymmetry": 0.1, "isotope": "17O", "quadrupole_coupling_size_MHz": 6.01, "highest_NQR_line_MHz": 1.8}, "O2": {"Vzz_1e21_V_per_m2": 9.0, "asymmetry": 0.17, "isotope": "17O", "quadrupole_coupling_size_MHz": 5.57, "highest_NQR_line_MHz": 1.66}, "O3": {"Vzz_1e21_V_per_m2": -7.05, "asymmetry": 0.22, "isotope": "17O", "quadrupole_coupling_size_MHz": 4.37, "highest_NQR_line_MHz": 1.3}}}, "structure": {"origin_choice": 2, "cell": {"a": 7.228, "c": 14.781}, "sites": [["Zn", "4b", 0.75, 0.25, 0], ["Fe", "4c", 0.25, 0.25, 0.0658], ["Si", "16g", 0.0135, 0.5941, 0.145], ["O", "8f", 0.5649, 0.4351, 0.25], ["O", "16g", 0.0024, 0.1862, 0.8737], ["O", "16g", 0.0213, 0.6666, 0.4255]], "relaxed_in": "r²SCAN+U (U = 2.5 eV on Fe)", "starting_structure": "a calculated one from the Materials Project"}, "ground_state": {"method": "r²SCAN+U", "program": "dft", "energy_above_hull_meV_per_atom": 60, "magnetic_order": "antiferromagnetic", "kind_of_order_is_decided_in_this_method": false}, "notes_on_the_results": {"notes": ["The remaining notes are on the crystal's structure and ground state.", "The magnetic order is undecided, since the lowest states are too close to rank with confidence.", "The gap depends on the order: in r²SCAN+U and on the same k-points, another state, with a net moment of 2.0 μB per formula unit, has a gap that is 0.09 eV narrower.", "The electrons with a U may settle in several states, and this is the lowest that a search found in this cell."]}, "run_times": {"this_property": ["r²SCAN+U single point with electric field gradients (64 atoms, 75 k-points, spin-polarised): 3.3 min on 16 vCPUs (Intel Xeon)."]}}